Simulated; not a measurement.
{"formula": "Sr2MgGe2O7", "space_group": "P-42_1m", "property": "point defect", "of": {"defect": "Ge vacancy"}, "method": {"name": "r²SCAN supercell at one k-point, searched from several starting structures in PBEsol, corrected for its size, and set against HSE06's band edges", "program": "VASP 6.6.1, with our DFT code for the band edges and the permittivity, and pydefect 0.10.1 for the correction", "known_error": "This sort of defect wasn't checked systematically, but donors' levels deeper than 0.1 eV were 0.4 eV from measured ones on average, and anion vacancies' 0.6 eV; formation energies were 0.5 eV off for Schottky and Frenkel pairs, nearly all in halides, and a like calculation of neutral oxygen vacancies was 0.8 eV off."}, "notes": ["Charges from +4 to −4 were calculated, in a supercell of 48 atoms whose images lie 9.8 Å apart. There, at one mean-value k-point, away from Γ, VASP relaxed 70 defect structures with PBEsol, and then, with r²SCAN, the best at each charge that the defect held. A relaxation stops, often at its first step in the second functional, once it is predicted to gain under 4 meV more in the first or 8 meV in the second, and that gain is counted. One that runs out of steps may have up to 50 meV left. The size correction (after Kumagai and Oba) uses a static permittivity of 7.1 to 9.6 by axis.", "Only the nearest neighbours are listed, so longer bonds may be left out.", "The remaining notes are on the crystal's structure and ground state.", "The gap in r²SCAN is typically 20 to 30% too narrow, by our tests."], "caution": "Some of these results are doubtful; see the notes after them.", "structure": {"cell": {"a": 8.175, "c": 5.318}, "sites": [["Sr", "4e", 0.1652, 0.6652, 0.4917], ["Mg", "2a", 0, 0, 0], ["Ge", "4e", 0.3572, 0.8572, 0.0505], ["O", "2c", 0, 0.5, 0.817], ["O", "4e", 0.3615, 0.8615, 0.7261], ["O", "8f", 0.0816, 0.1783, 0.7949]], "relaxed_in": "r²SCAN", "starting_structure": "a calculated one from the Materials Project"}, "values": {"stable_charges": null, "transition_levels": null, "formation_energy_with_fermi_level_at_valence_band_top_eV": null, "formation_energy_with_fermi_level_in_mid_gap_eV": null}, "ground_state": {"method": "r²SCAN", "program": "our DFT code", "energy_above_hull_meV_per_atom": 0, "magnetic_order": "none"}, "notes_on_the_results": {"notes": ["The band edges are HSE06's, by our DFT code, 5.5 eV apart. Aligned by the mean electrostatic potential, HSE06's valence-band top lies 0.80 eV below r²SCAN's, and its conduction-band bottom 0.30 eV above r²SCAN's, whose gap is 4.39 eV with the supercell's settings. Unless it is said below, a deep level stays put while those edges move, so its depth changes by that edge's shift.", "The defect's levels aren't settled, since at a charge of −3 a run didn't finish or didn't settle, and at a charge of −2 the whole cell rearranged. Started from the same rearrangement, the perfect supercell gains nothing that matters in PBEsol, so the rearrangement is the defect's own, and reaches too far for this cell.", "The study goes on without counting those runs of the defect, so none of the numbers below is settled. As the Fermi level rises through the gap, the defect's charge goes from +3 to +2, then +1, then 0, then −1, then −2, then −3, then −4. (+3/+2) lies 0.18 eV above the valence-band top and 5.31 eV below the conduction-band bottom. (+2/+1) lies 0.92 eV above the valence-band top and 4.57 eV below the conduction-band bottom. (+1/0) lies 2.22 eV above the valence-band top and 3.27 eV below the conduction-band bottom. (0/−1) lies 3.47 eV above the valence-band top and 2.02 eV below the conduction-band bottom. (−1/−2) lies 3.91 eV above the valence-band top and 1.58 eV below the conduction-band bottom. (−2/−3) isn't settled: it comes out 3.97 eV above the valence-band top and 1.52 eV below the conduction-band bottom, but would move towards the trapped hole's level by as much as that one is too deep. The crossing (−2/−4) doesn't depend on that, and lies 4.54 eV above the valence-band top. (−3/−4) lies 5.10 eV above the valence-band top and 0.39 eV below the conduction-band bottom: its hole traps itself on a single O (one with 1 Mg and 2 Sr neighbours). That comes from the closed shell's own orbital, counted from the band edge, which avoids the self-interaction that spreads such a carrier. This level moves with that edge, so HSE06's shift is no part of its depth.", "At a charge of −4, its 4 nearest O (at first 1.73 to 1.79 Å away) move by up to 0.5 Å outwards. At a charge of −2, one O atom nearby moves 1.2 Å, and then has 1 O at 1.50 Å, while 3 other O atoms move 0.6 to 0.9 Å. At a charge of −1, with one unpaired electron and 87% of the atoms' spin on two O, one O atom nearby moves 2.3 Å, into the empty site, and then has 1 O at 1.46 Å. At a charge of 0, one O atom nearby moves 2.3 Å, into the empty site, and then has 2 O at 1.48 Å. At a charge of +1, with one unpaired electron and 65% of the atoms' spin on two O, one O atom nearby moves 1.9 Å, into the empty site, and then has 2 O at 1.39 Å. At a charge of −3 the defect has the trapped hole. 88% of its orbital is on one O. The O's bond to Mg, of 1.85 Å, lengthens by 0.07 Å, and its 2 bonds to Sr, of 2.32 Å, lengthen by between 0.19 and 0.24 Å.", "Formation energy, not settled: 4.49 eV with the Fermi level in mid-gap (1.17 eV at the valence-band top and −1.02 eV at the conduction-band bottom), under the conditions of growth that favour the defect most, with a chemical potential, counted from the element at 0 K, of −3.98 eV for Ge, in equilibrium with O₂ gas at 1000 K and 1 bar, solid MgO from the Materials Project and solid Sr₂GeO₄ from the Materials Project. Under the conditions that favour it least, it costs 3.98 eV more. Where the energy is below zero, the defect would form until it had moved the Fermi level.", "At a charge of +1 the defect can capture an electron from the conduction-band bottom, which frees 3.27 eV. Its luminescence isn't settled, since its levels aren't, so these numbers are only for information. The atoms then move, by 3.7 amu^½ Å in mass-weighted distance, and give 1.39 eV to phonons, so the emission peaks at 1.88 eV. Of that relaxation, 0.52 eV is the correction for the cell's size, mostly for the ions' polarisation beyond it. The motion and its forces are only those within the cell. By the forces that set off that motion, the phonons' mean energy is 71 meV, and so the Huang–Rhys factor is 20. That makes the band 0.74 eV wide at half its height in the cold, and 0.79 eV at 300 K. The two states' parabolas cross 0.63 eV up, which is the classical barrier to capture without light. Any error in HSE06's gap passes into these energies.", "At a charge of 0 and −2 at least one starting structure didn't settle, or rearranged the whole cell, and is left out. At a charge of −2 or above, the vacancy's holes can bond the anions around it in many ways. So further starting structures brought those anions together, or moved one towards the empty site. The most promising new structures, if any, were also relaxed in r²SCAN, and count where it finds them clearly lower. A still lower one isn't ruled out. That near the valence-band top, and at so high a charge, (+3/+2) may not lie in the gap at all, given the error of the correction for the cell's size.", "These further numbers aren't settled. Another state at a charge of −2 isn't counted, since the whole cell rearranged. If it is counted, then by r²SCAN's own states, at +4, +3, +2, +1, 0, −1, −2 and −4, without the trapped one, (−1/−2) lies 1.99 eV below the conduction-band bottom, and (−2/−4) lies 0.75 eV below the conduction-band bottom."]}, "run_times": {"this_property": ["Our DFT code, r²SCAN single point (24 atoms, 24 k-points): 16 s on 4 vCPUs (AMD EPYC).", "Our DFT code, HSE06 single point with band energies (24 atoms, 16 k-points, bands at 2 k-points): 69 s on 16 vCPUs (AMD EPYC).", "Our DFT code, r²SCAN single point with band energies (24 atoms, 54 k-points, bands at 4 k-points): 33 s on 4 vCPUs (AMD EPYC).", "Our DFT code, r²SCAN DFPT Γ-point phonons, permittivity and Born charges with their ground state (24 atoms, 24 k-points, further k-points of its own for the field's response): 78 s on 16 vCPUs (AMD EPYC).", "pydefect, finite-size charge corrections, 73 runs: 2 to 4 s each on 4 vCPUs, summing to 3.0 min.", "Its runs, timed or not, include those on the perfect crystal, and any on an element, but not those behind its hull of competing phases."]}}